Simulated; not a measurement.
{"formula": "FeCm2SbO7", "space_group": "Imma", "property": "electric field gradients and quadrupole couplings", "method": {"name": "r²SCAN+U (U = 2.5 eV on Fe)", "program": "dft", "known_error": "In our tests on 74 crystals, none a known magnet or with a U, 83 quadrupole couplings lay typically 10% from the measured ones, but small ones can be far off, and in four salts with nearly degenerate d orbitals Fe's Mössbauer splittings were mostly 1.6 to 3 times too large."}, "notes": ["The gradients are for atoms at rest. Vzz is the tensor's principal value of largest size. A coupling is the size of eQVzz/h, for the isotope's tabulated quadrupole moment Q (Stone, IAEA, INDC(NDS)-0833, 2021). A site's number counts its element's sites in the structure's order.", "Spin–orbit coupling is left out, which can move the gradients at and beside Cm and Sb. In our tests it moved some heavy elements' by next to nothing, and Bi's in Bi₂Se₃ by over half.", "The gradients are those of the magnetic state, whose order, uneven filling of the orbitals or slight distortion can give a site a gradient or an asymmetry that the structure's symmetry forbids. Where it makes a site's atoms differ, the largest is given. An NQR line leaves out the hyperfine field of that order, which would split it.", "The remaining notes are on the crystal's structure and ground state.", "Nearly all the compounds of Cm from which the hull is built are copies of like elements' compounds, so a missing competing phase is likelier than usual.", "In our tests on oxides, the gap in r²SCAN with a U missed measured ones by 0.5 eV on average, and was about as often too wide as too narrow.", "With spin–orbit coupling a gap in r²SCAN+U is usually too narrow, so it needn't be nearer the real one than the gap without.", "r²SCAN+U can choose the wrong magnetic order, or give one to a crystal that really has none."], "caution": "Some of these results are doubtful; see the notes after them.", "structure": {"cell": {"a": 7.334, "b": 7.429, "c": 10.406}, "sites": [["Fe", "4c", 0.25, 0.25, 0.25], ["Cm", "4a", 0, 0, 0], ["Cm", "4d", 0.25, 0.25, 0.75], ["Sb", "4b", 0, 0, 0.5], ["O", "4e", 0, 0.25, 0.1671], ["O", "4e", 0, 0.25, 0.5748], ["O", "4e", 0, 0.25, 0.8738], ["O", "16j", 0.1992, 0.0395, 0.3752]], "relaxed_in": "r²SCAN+U (U = 2.5 eV on Fe)", "starting_structure": "a guess, made by putting other elements into another crystal's structure, with its cell estimated from like compounds, by learned potentials and a fit to DFT's volumes"}, "values": {"sites": {"Fe": {"Vzz_1e21_V_per_m2": -5.64, "asymmetry": 0.64}, "Cm1": {"Vzz_1e21_V_per_m2": null}, "Cm2": {"Vzz_1e21_V_per_m2": null}, "Sb": {"Vzz_1e21_V_per_m2": 12.6, "asymmetry": 0.3, "Vzz_axis": "at 84° to its shortest bond (to O)", "isotope": "121Sb", "quadrupole_coupling_size_MHz": 166, "highest_NQR_line_MHz": 48.9}, "O1": {"Vzz_1e21_V_per_m2": -2.69, "asymmetry": 0.83, "isotope": "17O", "quadrupole_coupling_size_MHz": 1.67, "highest_NQR_line_MHz": 0.453}, "O2": {"Vzz_1e21_V_per_m2": -6.87, "asymmetry": 0.98, "isotope": "17O", "quadrupole_coupling_size_MHz": 4.25, "highest_NQR_line_MHz": 1.13}, "O3": {"Vzz_1e21_V_per_m2": 0.25, "asymmetry": 0.81, "isotope": "17O", "quadrupole_coupling_size_MHz": 0.154, "highest_NQR_line_MHz": 0.042}, "O4": {"Vzz_1e21_V_per_m2": 7.4, "asymmetry": 0.5, "isotope": "17O", "quadrupole_coupling_size_MHz": 4.58, "highest_NQR_line_MHz": 1.31}}}, "ground_state": {"method": "r²SCAN+U", "program": "dft", "energy_above_hull_meV_per_atom": 1, "magnetic_order": "antiferromagnetic"}, "notes_on_the_results": {"notes": ["In 10²¹ V/m², Vzz comes out as −41.8 (asymmetry 0.32) at Cm1 and −54.3 (asymmetry 0.28) at Cm2. That isn't given as a value, since the f shell may be partly filled, and this calculation can't be relied on for which of its orbitals are filled.", "By Löwdin's projections, Sb's p orbital along the axis of Vzz holds 0.58 electrons, and the two across it 0.59 each on average. These counts move charge from anions to cations, so they compare only between sites with like neighbours, and to about 0.03 electron. In our tests an imbalance of under 0.2 electron followed the gradient poorly.", "Where the asymmetry is near 1, Vzz's sign and axis say little."]}, "run_times": {"this_property": ["r²SCAN+U single point with electric field gradients (22 atoms, 5×5×5 k-mesh, spin-polarised): 89 s on 16 vCPUs (Intel Xeon).", "r²SCAN+U single point (22 atoms, 5×5×5 k-mesh, spin-polarised): 91 s on 16 vCPUs (Intel Xeon).", "Together these used 48 vCPU-minutes."]}}